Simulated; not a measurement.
{"formula": "MoCrB2", "space_group": "I4_1md", "property": "a calculation that gave no result", "of": {"calculation": "magnetocrystalline anisotropy", "settings": {"functional": "r2SCAN", "self-consistent": false}}, "method": {"name": "magnetocrystalline anisotropy, for the crystal as relaxed in r²SCAN", "program": "dft"}, "notes": ["The remaining notes are on the crystal's structure and ground state.", "r²SCAN puts the magnetic metals Cr, Fe and Co too low in energy beside many of their compounds, so one that has been made can seem unstable, most of all where that element is among its competing phases.", "r²SCAN can give a metal moments that are too large, or that the real one lacks, and can choose the wrong order."], "structure": {"cell": {"a": 3.037, "c": 16.335}, "sites": [["Mo", "4a", 0, 0, 0], ["Cr", "4a", 0, 0, 0.394], ["B", "4a", 0, 0, 0.5446], ["B", "4a", 0, 0, 0.8565]], "relaxed_in": "r²SCAN", "starting_structure": "a calculated one from the Open Quantum Materials Database"}, "ground_state": {"method": "r²SCAN", "program": "dft", "energy_above_hull_meV_per_atom": 29, "magnetic_order": "antiferromagnetic"}, "notes_on_the_results": {"notes": ["The anisotropy is not settled, since the spins' response to spin–orbit coupling comes out unstable. An unstable response may be the method's fault, or the calculated collinear order may be no minimum."]}, "run_times": {"this_calculation": ["r²SCAN single point with force-theorem magnetic anisotropy, stopped by an error, 3 runs (16 atoms, 288 k-points, spin-polarised): 90 s to 2.0 min each on 16 vCPUs (AMD EPYC), summing to 5.2 min."]}}